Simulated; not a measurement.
{"formula": "CrPd5Ag2", "space_group": "I4/mmm", "property": "relaxed structure and formation energy", "method": {"name": "r²SCAN", "program": "dft", "known_error": "On magnetic metals in our tests, it missed measured formation enthalpies by 0.08 eV per atom and volumes by 2% on average. Its competing phases and elements may have used any of our builds. Put on one zero, their energies agreed within 0.13 meV per atom in nine of ten, but about one magnetic run in fifty ended in another state."}, "notes": ["A learned potential took the relaxation's first steps, and DFT finished it. No distortion of lower symmetry was looked for, except any that an order of spins or orbitals brings, so the crystal may be unstable against one.", "The hull is built from a list of measured and predicted phases of these elements, in the same method. Most of those were relaxed by a learned potential and then loosely by DFT, which in a few left the potential's cell as it was.", "In our tests the cohesive energies of 22 transition metals missed by 0.4 eV per atom on average, and a compound carries its elements' errors in proportion.", "The states at the Fermi level are averaged over about 0.1 eV.", "A label such as Pd1 counts that element's sites, in the structure's order.", "The formation energy is relative to antiferromagnetic bcc Cr, fcc Pd (ferromagnetic in r²SCAN, unlike the real metal; the moments lower that metal by about 10 meV per Pd atom) and fcc Ag.", "Our list of phases has no other structure of this formula, so none was compared.", "r²SCAN puts the magnetic metals Cr, Fe and Co too low in energy beside many of their compounds, so one that has been made can seem unstable, most of all where that element is among its competing phases. In our tests, the formation energies of CoSb, Co₂P, Zr₂Co, HfCo₂, FeGe, FeSi and Cr₃Si lay about 0.1 to 0.2 eV per atom above measured ones, but those of Pt's alloys with Cr or Fe (CrPt₃, FePt, FePt₃ and Fe₃Pt) lay about as far below.", "r²SCAN can give a metal moments that are too large, or that the real one lacks, and can choose the wrong order."], "values": {"formation_energy_eV_per_atom": -0.108, "energy_above_hull_meV_per_atom": 11, "cohesive_energy_eV_per_atom": 3.82, "band_gap_eV": 0.0, "states_at_fermi_level_per_eV_per_atom": 0.79, "unenhanced_sommerfeld_coefficient_mJ_per_K2_per_mol_of_atoms": 1.86, "density_g_per_cm3": 10.8, "volume_Å3_per_atom": 15.37, "magnetic_order": "antiferromagnetic", "kind_of_order_is_decided_in_this_method": true, "net_moment_μB_per_formula_unit": 0.0, "dimensions_of_bonding": 3, "is_polar": false, "nearest_neighbours_Å": {"Cr–Pd": 2.73, "Pd–Pd": 2.73, "Ag–Ag": 2.79}, "neighbours": {"Cr": "12 Pd (8 at 2.73 and 4 at 2.79 Å) [cuboctahedron]", "Pd1": "8 Pd at 2.73 Å and 4 Cr at 2.79 Å [cuboctahedron]", "Pd2": "2 Cr at 2.73 Å, 6 Pd (2 at 2.73 and 4 at 2.79 Å) and 4 Ag (2 at 2.85 and 2 at 2.86 Å) [cuboctahedron]", "Ag": "4 Ag at 2.79 Å and 8 Pd (4 at 2.85 and 4 at 2.86 Å) [cuboctahedron]"}, "shortest_distances_of_other_pairs_Å": {"Cr–Cr": 3.94, "Cr–Ag": 3.96}, "lowest_mixture_of_other_formulas": [{"formula": "PdAg", "space_group": "R-3m", "share_of_atoms": 0.5, "formation_energy_eV_per_atom": -0.076, "structure_is_from": "the Materials Project"}, {"formula": "CrPd3", "space_group": "Pm-3m", "share_of_atoms": 0.5, "formation_energy_eV_per_atom": -0.161, "structure_is_from": "the Materials Project"}], "energy_above_that_mixture_meV_per_atom": 11}, "structure": {"cell": {"a": 3.942, "c": 15.829}, "sites": [["Cr", "2a", 0, 0, 0], ["Pd", "2b", 0, 0, 0.5], ["Pd", "8g", 0, 0.5, 0.1198], ["Ag", "4e", 0, 0, 0.2503]], "relaxed_in": "r²SCAN", "before_relaxation": {"source": "a calculated one from the Alexandria database", "space_group": "I4/mmm", "cell": {"a": 3.98, "c": 15.881}, "sites": [["Cr", "2a", 0, 0, 0], ["Pd", "2b", 0, 0, 0.5], ["Pd", "8g", 0, 0.5, 0.1185], ["Ag", "4e", 0, 0, 0.2503]]}}, "run_times": {"relaxation_and_ground_state": ["The learned potential PET-OMat, first guess at the structure, which DFT may not use (8 atoms): 6 s on 4 vCPUs (Intel Xeon).", "r²SCAN single point, 6 runs (spin-polarised): from 9 s (8 atoms, 64 k-points) to 28 s (8 atoms, 800 k-points) on 4 vCPUs (AMD EPYC), summing to 1.8 min.", "r²SCAN single point, 3 runs (16 atoms, spin-polarised): from 17 s (200 k-points, light settings) to 43 s (420 k-points) on 16 vCPUs (AMD EPYC), summing to 84 s.", "r²SCAN relaxation, 2 runs (spin-polarised): 14 s (8 atoms, 400 k-points, 6 steps) and 50 s (16 atoms, 420 k-points, 4 steps) on 16 vCPUs (AMD EPYC).", "r²SCAN single point with band energies (16 atoms, 420 k-points, bands at 168 k-points, spin-polarised): 71 s on 16 vCPUs (AMD EPYC).", "Together these used 66 vCPU-minutes."]}}